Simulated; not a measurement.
{"molecule": "Si5H12", "what": "The cross section and rate for the ionisation of neopentasilane by electrons, with its polarisability, in the gas", "formula": "H12Si5", "ligands": {"SiH3": "silyl"}, "about": "Each species is calculated as one molecule in vacuum, in its lowest form found. Molecules are chosen to fill series, and some have never been made.", "series": ["The ions of silanes, in the gas", "The ions of M(SiH3)4, in the gas", "The ions of SiX4, in the gas", "The ions of SiH₄₋ₙ(SiH3)ₙ, in the gas", "The ions of Si(SiH3)ₙ, in the gas", "The ions of Si(SiH3)₄₋ₙFₙ, in the gas", "The ions of Si(SiH3)₄₋ₙClₙ, in the gas"], "method": {"structure": "The lowest form found of the neutral, a singlet, from starts that the learned potential OrbMol-v2 proposed. It was relaxed in ωB97X-D3(BJ), in PySCF.", "cross_section": "The binary-encounter-Bethe (BEB) model of Kim and Rudd (Phys. Rev. A 50, 3954), a formula with no fitted constant, on the binding and kinetic energies of Hartree–Fock orbitals from PySCF 2.15.1. Those are in def2-TZVP. The level with the largest share (96%) of the orbital that ωB97X-D3(BJ)'s ion lacks is moved to ωB97M-V's vertical ionisation energy, as is any that lies above that, and the others keep Hartree–Fock's energies, which are often too deep. The rates depend strongly on those levels, so they're rougher than the peak. It's the total over all the ions that a collision gives, but leaves out excitation followed by autoionisation. Orbitals of like energies are listed together. Atoms beyond Ne have that basis uncontracted, and SBKJC core potentials, after Huo and Kim (Chem. Phys. Lett. 319, 576). Ionisation from those cores is left out.", "on_G₀W₀'s_levels": "The same sum, on ωB97X-D3(BJ)'s orbitals in that basis, with their binding energies from PySCF's G₀W₀ (density-fitted, by analytic continuation), and with no level moved. Each estimates a band of the photoelectron spectrum, without spin–orbit coupling, though beyond about 20 eV a real band often breaks up into satellites. Levels that DFT puts deeper than 40 eV only keep DFT's energies, and are marked so. A level's make-up is Löwdin's, in the free atoms' orbitals.", "dipole_and_polarisability": "ωB97M-V without its VV10 term, in PySCF, with all electrons in x2c-TZVPPall and diffuse functions. The polarisability is the electronic part alone, from the dipole in small static fields."}, "checks_against_measurements": ["On 13 measured peak cross sections of main-group molecules (etchants, CO2 and halides of Si, Ga, Ge and Sn), BEB on Hartree–Fock's levels is off by a mean of 1.54 Å² (20.6%), and it misses the limits that were set beforehand (20% in values, 50% in their differences, and 85% of those with the right sign). Its mean signed error is -9.8%, and its largest is 3.71 Å². Its differences between related molecules are 38% off, and 10 of the 11 that are clearly not zero have the right sign. On those 13, BEB on G₀W₀'s levels is off by 22.7%, and misses the limits too. On 7 more (alcohols, oxides of nitrogen and C2H2), which are too few to judge, the two are off by 12.5% and 20.6%, or 16.1% and 19.5% with a rough value for SiMe4.", "The rates, and the cross sections away from the peak, aren't checked.", "On 240 measured photoelectron bands up to 20 eV, of 50 small closed-shell molecules with no metal (matched in order), G₀W₀ is off by a mean of 0.24 eV (1.6%) and at most 1.0 eV, which passes the limit of 3% that was set beforehand. On 58 measured first bands of closed shells, many with heavy atoms, G₀W₀ is off by a mean of 0.15 eV (1.3%) and at most 0.5 eV, which passes the limit of 3% that was set beforehand. Radicals' aren't checked.", "On 16 measured polarisabilities (of hydrides, halides, three metallocenes and OsO4), ωB97M-V is off by a mean of 0.31 Å³ (3.6%), which passes the limit of 6% that was set beforehand, as do its trends. It had no case like this one, so this counts as unchecked."], "vertical_ionisation_energy_eV": {"ωB97M-V": 9.72, "PBE0-D3(BJ)": 9.53, "r²SCAN-D4": 9.4, "B2GP-PLYP-D3(BJ)": 9.71, "CCSD(T)": 9.85}, "Hartree–Fock_orbitals_[binding_eV,kinetic_eV,electrons]": [[10.5, 14.4, 6, "moved to the ionisation energy"], [13.2, 14.7, 10], [13.7, 13.4, 6], [16.3, 11.2, 2], [19.6, 8.8, 6], [21.6, 6.0, 2]], "BEB_cross_section_Å²": {"10 eV": 0.178, "12 eV": 1.48, "15 eV": 4.38, "20 eV": 9.93, "30 eV": 17.1, "50 eV": 21.2, "70 eV": 21.1, "100 eV": 19.4, "200 eV": 14.2, "500 eV": 7.77, "1000 eV": 4.58}, "its_peak": {"eV": 58, "Å²": 21.4}, "BEB_rate_coefficient_for_Maxwellian_electrons_m³_per_s": {"kT = 2 eV": {"value": 7.6e-16, "with_the_methods'_highest_and_lowest_ionisation_energies": [7.1e-16, 9.1e-16]}, "kT = 3 eV": {"value": 5.9e-15, "with_the_methods'_highest_and_lowest_ionisation_energies": [5.6e-15, 6.6e-15]}, "kT = 5 eV": {"value": 3.6e-14, "with_the_methods'_highest_and_lowest_ionisation_energies": [3.5e-14, 3.9e-14]}, "kT = 10 eV": {"value": 1.7e-13, "with_the_methods'_highest_and_lowest_ionisation_energies": [1.7e-13, 1.8e-13]}}, "on_G₀W₀'s_levels": {"G₀W₀_levels_[binding_eV,kinetic_eV,electrons,make-up]": [[10.1, 14.4, 6, "76% Si 3p"], [12.5, 14.7, 10, "58% H 1s, 39% Si 3p"], [13.0, 13.1, 6, "51% H 1s, 45% Si 3p"], [15.0, 11.2, 2, "33% Si 3s, 32% Si 3p"], [17.9, 8.7, 6, "49% Si 3s, 39% H 1s"], [19.1, 5.9, 2, "70% Si 3s"]], "BEB_cross_section_Å²": {"12 eV": 1.13, "15 eV": 4.71, "20 eV": 10.9, "30 eV": 18.6, "50 eV": 22.8, "70 eV": 22.5, "100 eV": 20.6, "200 eV": 14.9, "500 eV": 8.15, "1000 eV": 4.79}, "its_peak": {"eV": 56, "Å²": 22.9}, "BEB_rate_coefficient_for_Maxwellian_electrons_m³_per_s": {"kT = 2 eV": 7.1e-16, "kT = 3 eV": 6e-15, "kT = 5 eV": 3.8e-14, "kT = 10 eV": 1.9e-13}, "agreement": "Its first level, at 10.07 eV, is 4% above ωB97M-V's vertical ionisation energy without its spin–orbit shift. Its peak is 7% above that on Hartree–Fock's levels, and its rate at kT = 3 eV is 2% above theirs."}, "in_ωB97M-V": {"dipole_moment_D": 0.01, "mean_polarisability_Å³": 23.0}, "atoms_in_ωB97X-D3(BJ)_Å": "Si 0.000 0.000 0.000; Si -0.510 -2.222 0.434; H 0.235 -3.112 -0.496; H -1.968 -2.461 0.256; H -0.137 -2.574 1.830; Si -1.172 1.364 1.467; H -0.864 2.795 1.199; H -0.796 1.052 2.872; H -2.636 1.154 1.308; Si 2.280 0.335 0.280; H 3.045 -0.529 -0.659; H 2.682 -0.001 1.672; H 2.630 1.756 0.013; Si -0.597 0.516 -2.183; H 0.141 -0.354 -3.137; H -0.271 1.936 -2.484; H -2.057 0.310 -2.380", "run_times": ["ωB97X-D3(BJ) relaxations of a neutral species, with its vibrations, and its single points in four functionals and with spin–orbit coupling, and its ions at that structure, its Hartree–Fock orbitals and its dipole in small fields, in PySCF (17 atoms): 588 s on 8 vCPUs (AMD EPYC).", "ωB97X-D3(BJ) single points of a neutral and its cation, with the neutral's Hartree–Fock orbitals and G0W0 levels, in PySCF (17 atoms): 78 s on 4 vCPUs (AMD EPYC)."]}